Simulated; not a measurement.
{"formula": "La5V3O7Se6", "space_group": "Pmmn", "property": "magnetic ground state among collinear orders", "method": {"name": "r²SCAN", "program": "dft", "known_error": "On oxides and halides that come out as metals without a U in our tests, it told rightly whether a magnet has a net moment or is an antiferromagnet in 25 of 44, and gave moments to 32 of 38 that have no magnetic order."}, "notes": ["The moments are spins alone, and a site's is that within a sphere whose radius is about 0.4 of its atom's shortest bond.", "A label such as V1 counts that element's sites, in the structure's order.", "The polarisation is averaged over about 0.1 eV.", "One compound that might be among its lowest competing phases, La₁₃V₇O₁₅Se₁₆ (space group Cmc2_1, with 102 atoms in its primitive cell), went uncalculated, so the energy above the hull may be too low.", "Without a U, r²SCAN can turn an insulating oxide or halide with moments into a metal.", "r²SCAN can give a metal moments that are too large, or that the real one lacks, and can choose the wrong order."], "caution": "Some of these results are doubtful; see the notes after them.", "structure": {"origin_choice": 2, "cell": {"a": 3.925, "b": 18.196, "c": 10.542}, "sites": [["La", "2a", 0.25, 0.25, 0.2282], ["La", "4e", 0.25, 0.0845, 0.5898], ["La", "4e", 0.25, 0.6362, 0.0164], ["V", "2b", 0.25, 0.75, 0.3129], ["V", "4e", 0.25, 0.055, 0.2492], ["O", "2b", 0.25, 0.75, 0.898], ["O", "4e", 0.25, 0.1278, 0.1174], ["O", "4e", 0.25, 0.5021, 0.3942], ["O", "4e", 0.25, 0.6514, 0.2942], ["Se", "2a", 0.25, 0.25, 0.5346], ["Se", "2a", 0.25, 0.25, 0.8624], ["Se", "4e", 0.25, 0.0158, 0.856], ["Se", "4e", 0.25, 0.6304, 0.6439]], "relaxed_in": "r²SCAN", "starting_structure": "a measured one from the Crystallography Open Database"}, "values": {"magnetic_order": "ferromagnetic", "kind_of_order_is_decided_in_this_method": false, "net_moment_μB_per_formula_unit": 4.0, "magnetisation_T": 0.12, "site_moments_μB": {"V1": 0.76, "V2": 1.12, "O3": -0.03, "O4": -0.05}, "spin_polarisation_at_fermi_level_percent": 100, "whole_band_gap_of_the_insulating_spin_eV": 1.42, "list_of_orders": [{"order": "parallel spins", "energy_meV_per_magnetic_atom": 0}, {"order": "spins opposed in none of the V1–V1 pairs at 3.92 Å, none of the V1–V2 pairs at 5.59 Å, none of the V2–V2 pairs at 5.95 Å, all at 5.99 Å and none at 7.10 Å", "energy_meV_per_magnetic_atom": 0.4}, {"order": "spins opposed in none of the V1–V1 pairs at 3.92 Å, 1/4 of the V1–V2 pairs at 5.59 Å, half of the V2–V2 pairs at 5.95 Å, half at 5.99 Å and half at 7.10 Å", "energy_meV_per_magnetic_atom": 0.5}, {"order": "spins opposed in all of the V1–V1 pairs at 3.92 Å, all of the V1–V2 pairs at 5.59 Å, half of the V2–V2 pairs at 5.95 Å, half at 5.99 Å and none at 7.10 Å", "energy_meV_per_magnetic_atom": 27}]}, "ground_state": {"method": "r²SCAN", "program": "dft", "energy_above_hull_meV_per_atom": 0}, "notes_on_the_results": {"notes": ["By their coarse meshes of k-points, the list's energies can be several meV off.", "The magnetic order is undecided, since the lowest states are too close to rank with confidence. One of them has opposed spins and no net moment, and the values are for another.", "This is the lowest state found from 21 collinear starts. The list's distances and energies, per V, are from rougher runs with fewer k-points, on the structure relaxed from parallel spins. With the full k-points, and relaxed only where that promised a gain, the best other state lies 0.4 meV per V higher. The list leaves out further states, from +0.6 up.", "The ground state's Fermi level lies about 0.2 eV above a gap of about 0.5 eV, with 2 electrons between them for every 42 atoms. It is a half-metal, with its gap in the minority spin."]}}